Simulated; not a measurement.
{"material": "amorphous SiO₂/largely crystalline HfO₂ with an oxide layer of Sn, at 3.6×10¹⁴ cations/cm²", "family": "thinner and thicker dipole layers between amorphous silica and largely crystalline hafnia", "design": {"dopant": "Sn", "codopant": null, "share": 50, "cations": 4}, "added_cations_1e14_per_cm2": {"Sn": 3.63}, "method": "Learned potentials made this structure. NEP89 quenched the two films, and PET-MAD relaxed them, and then, with every mass set to 25 u, melted the middle of the stack at 5000 K, held it at 3200 K for 4.5 ps, cooled it to 1400 K in 9 ps and then to 100 K, and relaxed it. r²SCAN at 500 eV (PAW, Γ point, dipole correction) then relaxed it for up to 12 steps, towards 0.12 eV/Å. Atoms tagged 0 stayed where the potentials put them, and those tagged 2 moved as one body. The undoped stacks' and crystalline oxides' values were calculated beforehand in the DFT code, with the same PAW files. A threshold shift is the vacuum step of a blank, which is the same stack with a layer of HfO₂, less this stack's. The blank's layer has as many cations as this one. What HSE06 adds to the blank is taken from a blank with eight. No cell was tested for whether bonds still join the silica to the hafnia.", "check_against_measurements": "At this dose the method failed its check. With La, Al and Y, mean shifts from the blank were 0.165 V off, where predicting no shift gives 0.166, though the three came out in the measured order. From the stack with no layer, which wasn't the check's zero, they were 0.05 V off. The measured values were interpolated or scaled from other doses, and the other elements and quantities are unchecked at this one. No measured shift was compared for Sn.", "limits": "There is no silicon channel, gate metal or fixed charge, and the layer was put at the interface by hand. The potentials have no explicit long-range electrostatics. PET-MAD's energies favour large dipoles more than r²SCAN's do, so it probably exaggerates differences between layers. The slab's free faces can set its gap. The melt's height is fixed by an assumed volume for each oxide, which the added thickness mostly repeats.", "note": "This is one small glass. Its step scatters from glass to glass by 0.6 to 1.2 V, depending on the layer, so only the mean of many is a prediction. A state's shares are as the DFT code divides it among the atoms, and another division would give other shares.", "zero_of_the_shifts": "The blank only adds HfO₂ to HfO₂, which should shift nothing, yet its vacuum step lies 0.21 ± 0.05 V from that of the stack with no layer, for an unknown cause. So the zero of these shifts is unsure by about that much, and those from the blank were mostly more negative than the measured ones. This layer's mean shift is negative from the blank and positive from the stack with no layer, so the calculation doesn't show which way it moves a threshold.", "threshold_shift_of_all_cells_V": {"mean": -0.082, "standard_error": 0.066, "cells": 118, "mean_from_the_stack_with_no_layer": 0.111}, "r2SCAN": {"vacuum_step_hafnia_less_silica_eV": -1.233, "slab_gap_eV": 3.057, "highest_filled_state_shares": {"O": 0.95, "Si": 0.0, "Hf": 0.05, "Sn": 0.0}, "lowest_empty_state_shares": {"O": 0.57, "Si": 0.04, "Hf": 0.03, "Sn": 0.35}, "threshold_shift_V": 0.573, "largest_force_left_eV_per_angstrom": 0.072, "dopants": {"Sn": {"effective_coordination_number": 4.66, "oxygen_bond_angstrom": 2.013, "share_of_its_oxygens_on_Si": 0.53, "share_of_its_oxygens_on_Hf": 0.58}}, "Si_O_Si_bridges": 40, "oxygens_on_one_Si": 16, "O_O_bonds": 0}, "structure_from_the_learned_potentials": {"cell_angstrom": [10.5, 10.5, 28.0], "elements": "O O Si O O Si O O O O Si Si O Si O O Si Si Si O Si O O O Si Si O O O O Si Si O O O O Si O O O O O Si O Si Si O Si O O O O Si O O O O O O O O Si O Si Si Si O O Si O O O O O Hf O O O O O O Hf Hf Hf Hf O Hf Hf O O O O O O O Hf O Hf O O O O O O Hf O Hf Hf O O Hf O Hf O O O O O Hf Hf Hf O O Hf O O O Hf O O O Hf Hf O O Hf O O O O Hf Hf O O O Sn O O O O Sn O Sn O Sn O", "tags": "100111001101111001110010100101000110100000010100001100010110011111110101211221212111122111112222212112211222112221221111111122221112212212112222111111111111", "positions_angstrom": [[5.508, 1.848, 15.154], [4.109, 6.675, 7.52], [1.584, 4.051, 8.043], [10.36, 7.98, 12.35], [6.254, 6.464, 11.294], [5.412, 1.079, 13.743], [2.352, 7.379, 5.766], [8.678, 5.124, 7.66], [2.124, 0.265, 9.59], [8.713, 3.584, 9.763], [1.629, 8.667, 6.487], [9.417, 8.179, 13.68], [3.665, 1.115, 16.745], [1.456, 9.293, 9.5], [5.931, 3.916, 10.92], [1.655, 8.47, 8.113], [7.398, 9.168, 8.576], [1.369, 7.648, 12.038], [9.235, 10.149, 10.53], [2.258, 4.035, 12.497], [3.836, 0.393, 6.345], [2.869, 3.189, 7.575], [1.433, 6.158, 11.492], [0.127, 3.354, 7.879], [1.821, 4.213, 14.078], [7.943, 5.652, 6.296], [7.91, 9.407, 5.476], [10.405, 9.292, 9.827], [6.96, 10.434, 7.656], [2.125, 8.536, 10.833], [5.672, 6.67, 7.94], [6.789, 10.482, 6.035], [5.194, 10.15, 5.795], [4.464, 9.855, 10.344], [4.061, 0.243, 13.307], [5.534, 3.272, 6.701], [2.278, 1.831, 16.067], [0.074, 8.82, 5.999], [6.182, 8.06, 8.635], [6.534, 6.389, 6.608], [7.602, 4.289, 5.424], [2.514, 9.981, 6.093], [3.943, 3.288, 6.345], [4.234, 1.943, 10.251], [9.007, 8.393, 6.202], [5.584, 2.379, 11.066], [3.984, 0.674, 7.95], [2.973, 6.073, 6.514], [8.116, 2.613, 7.326], [3.692, 1.853, 5.591], [8.714, 2.416, 12.264], [1.767, 4.242, 9.699], [9.042, 3.619, 8.174], [3.614, 4.779, 5.691], [7.008, 1.477, 5.391], [9.648, 9.578, 14.556], [8.846, 6.849, 5.649], [2.453, 2.93, 14.902], [6.907, 1.659, 10.481], [8.65, 8.45, 7.8], [5.913, 5.393, 8.908], [3.736, 0.581, 9.531], [9.374, 1.154, 9.964], [8.426, 2.276, 10.682], [2.346, 4.886, 11.07], [5.462, 5.35, 10.473], [7.641, 5.062, 13.698], [3.845, 5.437, 10.752], [7.038, 2.917, 6.16], [7.829, 9.491, 10.073], [1.665, 5.462, 7.265], [5.413, 2.259, 12.643], [0.43, 5.925, 22.603], [0.241, 4.348, 14.488], [2.917, 4.189, 18.472], [8.07, 7.666, 20.594], [5.35, 0.67, 20.789], [9.465, 4.8, 16.684], [8.115, 2.414, 22.549], [4.047, 9.477, 18.744], [0.425, 2.425, 22.608], [5.337, 9.243, 17.088], [2.619, 7.5, 18.254], [0.467, 6.122, 16.044], [3.585, 7.467, 14.915], [0.423, 9.427, 22.609], [6.823, 4.165, 22.176], [8.369, 7.537, 18.421], [6.931, 5.8, 18.423], [7.858, 8.03, 13.365], [6.726, 0.148, 13.564], [2.375, 8.187, 13.224], [8.07, 4.163, 20.591], [8.115, 9.411, 22.555], [5.35, 4.17, 20.786], [1.572, 7.676, 22.18], [0.1, 0.673, 20.792], [2.704, 0.617, 18.525], [2.82, 7.682, 20.593], [4.01, 2.372, 18.966], [8.85, 9.407, 19.044], [8.07, 0.662, 20.596], [5.35, 7.674, 20.788], [6.945, 2.592, 18.446], [5.51, 2.368, 17.049], [0.098, 7.675, 20.793], [4.234, 2.421, 21.075], [6.821, 7.666, 22.179], [8.729, 2.08, 14.986], [3.833, 5.935, 19.044], [1.57, 0.675, 22.183], [8.12, 5.91, 22.549], [9.486, 2.42, 21.078], [4.453, 9.18, 15.39], [5.674, 2.419, 22.603], [2.866, 9.427, 22.554], [6.843, 7.984, 17.125], [9.43, 0.354, 17.037], [8.296, 4.189, 18.35], [0.206, 9.573, 16.443], [8.667, 4.012, 14.941], [4.228, 7.247, 17.022], [4.402, 4.18, 17.09], [8.197, 0.839, 18.465], [2.821, 4.173, 20.59], [2.871, 5.925, 22.544], [2.868, 2.428, 22.552], [9.488, 5.919, 21.077], [1.868, 7.828, 16.202], [9.927, 7.704, 17.123], [1.643, 5.714, 17.814], [9.484, 9.422, 21.081], [6.819, 0.665, 22.18], [7.006, 4.066, 16.395], [5.677, 5.919, 22.6], [4.238, 5.922, 21.072], [9.36, 5.867, 19.048], [0.1, 4.17, 20.792], [9.381, 2.47, 18.962], [1.512, 9.534, 18.203], [1.575, 4.173, 22.178], [4.233, 9.423, 21.079], [5.673, 9.418, 22.607], [2.821, 0.679, 20.597], [1.816, 2.509, 17.532], [6.536, 6.607, 13.238], [1.395, 0.554, 15.717], [9.328, 10.189, 12.116], [5.347, 6.255, 14.946], [9.98, 6.987, 14.611], [8.588, 0.789, 13.551], [2.33, 5.629, 14.781], [5.75, 5.74, 16.845], [6.369, 0.399, 17.486], [3.95, 9.2, 12.128], [4.794, 7.722, 13.099]]}, "structure_after_r2SCAN": {"cell_angstrom": [10.5, 10.5, 28.0], "elements": "O O Si O O Si O O O O Si Si O Si O O Si Si Si O Si O O O Si Si O O O O Si Si O O O O Si O O O O O Si O Si Si O Si O O O O Si O O O O O O O O Si O Si Si Si O O Si O O O O O Hf O O O O O O Hf Hf Hf Hf O Hf Hf O O O O O O O Hf O Hf O O O O O O Hf O Hf Hf O O Hf O Hf O O O O O Hf Hf Hf O O Hf O O O Hf O O O Hf Hf O O Hf O O O O Hf Hf O O O Sn O O O O Sn O Sn O Sn O", "tags": "100111001101111001110010100101000110100000010100001100010110011111110101211221212111122111112222212112211222112221221111111122221112212212112222111111111111", "positions_angstrom": [[5.55, 1.584, 15.023], [4.109, 6.675, 7.52], [1.584, 4.051, 8.043], [10.267, 7.864, 12.198], [6.304, 6.433, 11.219], [5.38, 0.875, 13.604], [2.352, 7.379, 5.766], [8.678, 5.124, 7.66], [2.132, 0.232, 9.622], [8.717, 3.603, 9.774], [1.629, 8.667, 6.487], [9.398, 7.934, 13.589], [3.695, 0.814, 16.557], [1.445, 9.278, 9.492], [5.851, 3.906, 10.985], [1.655, 8.47, 8.113], [7.398, 9.168, 8.576], [1.301, 7.538, 11.99], [9.256, 10.178, 10.492], [2.323, 3.846, 12.367], [3.836, 0.393, 6.345], [2.869, 3.189, 7.575], [1.419, 6.031, 11.52], [0.127, 3.354, 7.879], [1.842, 3.932, 13.936], [7.943, 5.652, 6.296], [7.91, 9.407, 5.476], [10.391, 9.322, 9.756], [6.96, 10.434, 7.656], [2.075, 8.441, 10.797], [5.672, 6.67, 7.94], [6.789, 10.482, 6.035], [5.194, 10.15, 5.795], [4.456, 9.794, 10.328], [3.99, 0.092, 13.224], [5.534, 3.272, 6.701], [2.308, 1.509, 15.876], [0.074, 8.82, 5.999], [6.182, 8.06, 8.635], [6.534, 6.389, 6.608], [7.602, 4.289, 5.424], [2.514, 9.981, 6.093], [3.943, 3.288, 6.345], [4.233, 1.914, 10.202], [9.007, 8.393, 6.202], [5.568, 2.348, 11.025], [3.984, 0.674, 7.95], [2.973, 6.073, 6.514], [8.116, 2.613, 7.326], [3.692, 1.853, 5.591], [8.633, 2.358, 12.326], [1.769, 4.206, 9.675], [9.042, 3.619, 8.174], [3.614, 4.779, 5.691], [7.008, 1.477, 5.391], [9.618, 9.32, 14.468], [8.846, 6.849, 5.649], [2.462, 2.613, 14.708], [6.914, 1.701, 10.42], [8.65, 8.45, 7.8], [5.913, 5.393, 8.908], [3.741, 0.533, 9.527], [9.389, 1.201, 9.988], [8.42, 2.303, 10.708], [2.37, 4.817, 11.036], [5.447, 5.332, 10.453], [7.64, 4.916, 13.593], [3.831, 5.457, 10.711], [7.038, 2.917, 6.16], [7.835, 9.534, 10.062], [1.665, 5.462, 7.265], [5.384, 2.112, 12.581], [0.428, 5.596, 22.4], [0.249, 4.025, 14.284], [2.916, 3.868, 18.274], [8.068, 7.337, 20.391], [5.348, 0.341, 20.586], [9.448, 4.497, 16.45], [8.113, 2.085, 22.346], [4.073, 9.179, 18.55], [0.423, 2.096, 22.405], [5.361, 8.934, 16.904], [2.618, 7.17, 18.095], [0.454, 5.811, 15.889], [3.538, 7.194, 14.781], [0.421, 9.098, 22.407], [6.821, 3.836, 21.973], [8.355, 7.198, 18.226], [6.918, 5.472, 18.268], [7.825, 7.848, 13.354], [6.665, -0.084, 13.333], [2.288, 8.058, 13.191], [8.069, 3.834, 20.388], [8.113, 9.082, 22.352], [5.348, 3.841, 20.583], [1.57, 7.347, 21.978], [0.098, 0.344, 20.589], [2.715, 0.277, 18.331], [2.818, 7.352, 20.391], [4.019, 2.051, 18.764], [8.818, 9.07, 18.835], [8.068, 0.333, 20.393], [5.348, 7.344, 20.585], [6.954, 2.273, 18.271], [5.511, 2.076, 16.908], [0.096, 7.346, 20.591], [4.233, 2.092, 20.872], [6.819, 7.337, 21.976], [8.622, 1.782, 14.985], [3.831, 5.607, 18.849], [1.568, 0.346, 21.981], [8.118, 5.581, 22.346], [9.484, 2.091, 20.875], [4.435, 8.9, 15.244], [5.672, 2.09, 22.4], [2.864, 9.098, 22.351], [6.825, 7.602, 16.9], [9.535, 0.073, 16.915], [8.3, 3.867, 18.138], [0.242, 9.25, 16.29], [8.667, 3.72, 14.696], [4.22, 6.944, 16.854], [4.411, 3.889, 16.911], [8.217, 0.517, 18.266], [2.819, 3.844, 20.387], [2.869, 5.596, 22.341], [2.866, 2.099, 22.349], [9.486, 5.59, 20.874], [1.855, 7.534, 16.074], [9.91, 7.379, 16.93], [1.637, 5.398, 17.639], [9.482, 9.093, 20.878], [6.817, 0.336, 21.978], [7.001, 3.797, 16.218], [5.675, 5.59, 22.397], [4.236, 5.593, 20.869], [9.361, 5.538, 18.837], [0.098, 3.841, 20.589], [9.383, 2.166, 18.764], [1.523, 9.197, 18.066], [1.573, 3.844, 21.976], [4.231, 9.094, 20.876], [5.671, 9.089, 22.404], [2.819, 0.35, 20.394], [1.832, 2.202, 17.326], [6.503, 6.439, 13.16], [1.444, 0.214, 15.554], [9.447, 10.179, 12.068], [5.3, 5.991, 14.779], [10.059, 6.718, 14.406], [8.519, 0.554, 13.512], [2.326, 5.33, 14.677], [5.756, 5.452, 16.669], [6.423, 0.069, 17.269], [3.889, 9.043, 12.066], [4.708, 7.513, 12.964]]}, "run_times": ["melt and quench of 2 cells with the learned potential PET-MAD, 64 runs (156 atoms): 2,024 to 5,084 s each on 4 vCPUs (AMD EPYC, Intel Xeon).", "r²SCAN relaxation, 128 runs (156 atoms): 91 to 918 s each on 16 vCPUs (AMD EPYC, Intel Xeon).", "HSE06 single point, 4 runs (156 atoms): 401 to 711 s each on 16 vCPUs (AMD EPYC, Intel Xeon)."]}